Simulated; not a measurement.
{"formula": "YTaO4", "space_group": "P2/c", "property": "an insulator's quasiparticle gap, with spin–orbit coupling", "method": {"name": "G₀W₀ with spin–orbit coupling, starting from the crystal as relaxed in r²SCAN", "program": "dft", "run_in": "G₀W₀ with spin–orbit coupling", "as_run": ["G₀W₀ from r²SCAN, by the DFT code, on the structure that r²SCAN relaxed in the DFT code, with the screening's full dependence on frequency and without phonons. Each band edge is then moved as spin–orbit coupling moves it in r²SCAN."], "by_quantity": ["band gap, least direct gap: G₀W₀ from r²SCAN, plus r²SCAN's shift by spin–orbit coupling"], "in_general": "One step of many-body perturbation theory corrects the band edges, usually r²SCAN's. With elements beyond Ni, each then moves as spin–orbit coupling moves it in r²SCAN. Excitons and phonons are left out. On 23 heavy-atom crystals it missed measured gaps by 0.2 eV on average and 0.9 at worst, mostly too wide. Beyond those, CsF's was 0.8 too narrow. Copper's filled d levels make gaps about 1 eV too narrow, probably partly because our basis is incomplete. The DFT code calculates the quasiparticle levels, and r²SCAN's with and without the coupling. Our own scripts extrapolate the first in plane waves and k-points, interpolate them onto the crystal's denser bands, and add the coupling's effect.", "caveats": ["No parameter was fitted to measurement, but r²SCAN is G₀W₀'s usual start here because it came nearest to measured gaps in tests, which may have included this crystal."]}, "notes": ["G₀W₀ from r²SCAN, by the DFT code, on the structure that r²SCAN relaxed in the DFT code, with the screening's full dependence on frequency and without phonons. Each band edge is then moved as spin–orbit coupling moves it in r²SCAN."], "caution": "Some of these results are doubtful; see the notes after them.", "values": {"band_gap_by_G₀W₀_plus_r²SCAN's_shift_by_spin–orbit_coupling_in_eV": 6.28, "least_direct_gap_by_G₀W₀_plus_r²SCAN's_shift_by_spin–orbit_coupling_in_eV": 6.71, "excess_of_the_least_direct_gap_over_the_band_gap_by_G₀W₀_plus_r²SCAN's_shift_by_spin–orbit_coupling_in_eV": 0.44}, "structure": {"cell": {"a": 5.115, "b": 5.459, "c": 5.305, "beta": 96.46}, "sites": [["Y", "2e", 0, 0.234, 0.25], ["Ta", "2f", 0.5, 0.6947, 0.25], ["O", "4g", 0.2512, 0.0841, 0.5994], ["O", "4g", 0.2683, 0.4367, 0.9925]], "relaxed_in": "r²SCAN", "starting_structure": "a measured one from the Crystallography Open Database"}, "notes_on_the_results": {"notes": ["Band gap in G₀W₀, with spin–orbit coupling: 6.28 eV, indirect, from Γ to a point near k = (0.34, 0.5, 0.36). The least direct gap is 6.71 eV, at a point near k = (0.23, 0.29, 0.26). Here k is in the reciprocal axes of the conventional cell. Without the coupling the band gap is 6.30 eV. The steps and the error that follow are of that gap.", "In r²SCAN, G₀W₀'s two edge states lie 4.59 eV apart. With bare exact exchange in place of r²SCAN's exchange and correlation they would lie 15.0 eV apart, so screening takes back 8.7 eV. The quasiparticles' weights Z are 0.77 at the top and 0.82 at the bottom.", "Convergence: 32 k-points, with the screening and the empty bands cut off at 100 eV, give an unconverged 5.95 eV. Extrapolating the mesh, from 16 and 32 points, changes that by +0.01 eV. Extrapolating the basis, by runs with harder PAW files and cutoffs of up to 260 eV on a coarser mesh, and by a remainder that is fitted to higher cutoffs in small cells, changes it by +0.35 eV. An edge lies between the mesh's points, where the correction is interpolated. The numerical error is about ±0.08 eV, mostly from the basis."], "on_the_method": {"caveats": ["An edge lies between the mesh's points, where the correction is interpolated. The numerical error is about ±0.08 eV, mostly from the basis."], "uncertainty_of_the_calculation": {"band gap": "0.08 eV"}}}, "run_times": {"this_calculation": ["G₀W₀@r²SCAN quasiparticle energies with their ground state, 6 runs (12 atoms): from 9 s (4 k-points, 382 bands, 100 eV screening cutoff) to 1.8 min (4 k-points, 1,463 bands, 260 eV screening cutoff) on 4 vCPUs (AMD EPYC), summing to 4.2 min.", "r²SCAN single point with band energies, 2 runs (12 atoms, 72 k-points): 8 s (bands at 3 k-points) and 10 s (bands at 10 k-points) on 4 vCPUs (AMD EPYC).", "r²SCAN+SOC single point with band energies (12 atoms, 72 k-points, with a search for the band edges over many further k-points): 7 s on 16 vCPUs (AMD EPYC).", "Together these used 20 vCPU-minutes."]}}